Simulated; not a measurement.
{"series": "Binding of Br⁻, to give Zn(II) with n × bromide, at a net charge of +2 − n", "what_changes": "the number of ligands, n", "about": "These values are gathered from the members' own records, and the series may have further members that aren't given here. A pair of members is compared in the methods that have both. The methods disagree on it if two put it in opposite orders, each by more than any stated margin, and it's otherwise too close to tell if one is within that margin. Signs are counted likewise. A percentage is null where the mean size is within the margin. Agreement between methods doesn't show that they're right.", "quantities": [{"quantity": "log₁₀ K of binding, with 12 outer waters", "methods_and_checks": ["Single points in def2-TZVPD and SMD water, with any CCSD(T) in a local approximation (DLPNO) and near its basis limit, on B3LYP-D4's structures and vibrations of the lowest forms that a learned potential proposed, at 25 °C. Any CCSD(T) has ωB97M-V's outer waters. All methods share their arrangements, which scatter by about 6 kJ/mol a solute, so small differences between members may be chance. Against 553 binding constants that were measured, or follow from measured constants, ωB97M-V's values with 12 outer waters were 2.5 powers of ten off on average (50% of their mean size), with a mean error of +1.8. The other methods' average misses were: PBE0-D3(BJ) 3.3, r²SCAN-D4 2.9, CCSD(T) 2.5 (on 131). Between like-charged cases that differ only in the ion or the ligand, the 2741 changes were off by 67% of their measured mean size, and 92% of the 1754 of a power of ten or more had the right sign. Within one oxidation state, the 2708 changes were off by 67% of their measured mean size, and 92% of the 1736 of a power of ten or more had the right sign. The check of ωB97M-V, whose marks were 2 powers of ten, 50% and 85%, was missed."], "members": [{"member": "n = 1", "note": "[Zn(H₂O)₆]²⁺ + Br⁻ ⇌ [ZnBr(H₂O)₅]⁺ + H₂O.", "ωB97M-V": -0.2, "PBE0-D3(BJ)": 0.6, "r²SCAN-D4": -0.4, "CCSD(T)": 0.5}, {"member": "n = 2", "note": "[ZnBr(H₂O)₅]⁺ + Br⁻ ⇌ [ZnBr₂(H₂O)₂] + 3 H₂O. Its record lists a doubt.", "ωB97M-V": 0.8, "PBE0-D3(BJ)": 4.4, "r²SCAN-D4": 1.1, "CCSD(T)": 4.4}], "agreement": {"margin": 0.5, "all methods": {"on_each_member's_sign": {"agree": 1, "disagree": 0, "too_close_to_tell": 1}, "on_each_pair's_order": {"agree": 1, "disagree": 0}}, "PBE0-D3(BJ) against ωB97M-V": {"on_each_member's_sign": {"agree": 1, "disagree": 0, "too_close_to_tell": 1}, "on_each_pair's_order": {"agree": 1, "disagree": 0}, "mean_difference": 2.2, "mean_absolute_difference_as_percent_of_the_mean_size": null, "mean_absolute_difference_in_changes_between_members_as_percent_of_their_mean_size": 280.0}, "r²SCAN-D4 against ωB97M-V": {"on_each_member's_sign": {"agree": 1, "disagree": 0, "too_close_to_tell": 1}, "on_each_pair's_order": {"agree": 1, "disagree": 0}, "mean_difference": 0.05, "mean_absolute_difference_as_percent_of_the_mean_size": null, "mean_absolute_difference_in_changes_between_members_as_percent_of_their_mean_size": 50.0}, "CCSD(T) against ωB97M-V": {"on_each_member's_sign": {"agree": 1, "disagree": 0, "too_close_to_tell": 1}, "on_each_pair's_order": {"agree": 1, "disagree": 0}, "mean_difference": 2.15, "mean_absolute_difference_as_percent_of_the_mean_size": null, "mean_absolute_difference_in_changes_between_members_as_percent_of_their_mean_size": 290.0}}}, {"quantity": "log₁₀ K of binding, with no outer waters", "methods_and_checks": ["Single points in def2-TZVPD and SMD water, with any CCSD(T) in a local approximation (DLPNO) and near its basis limit, on B3LYP-D4's structures and vibrations of the lowest forms that a learned potential proposed, at 25 °C. Each species' form was chosen by ωB97M-V, allowing for outer waters, and so needn't be its lowest without them, or in another method. Against 553 binding constants that were measured, or follow from measured constants, ωB97M-V's values with no outer waters were 9.3 powers of ten off on average (185% of their mean size), with a mean error of +9.3. The other methods' average misses were: PBE0-D3(BJ) 10.0, r²SCAN-D4 10.1, LC-ωPBE-D3(BJ) 10.4, CCSD(T) 9.1 (on 188). Between like-charged cases that differ only in the ion or the ligand, the 2741 changes were off by 121% of their measured mean size, and 93% of the 1754 of a power of ten or more had the right sign. Within one oxidation state, the 2708 changes were off by 120% of their measured mean size, and 93% of the 1736 of a power of ten or more had the right sign. The check of ωB97M-V, whose marks were 2 powers of ten, 50% and 85%, was missed."], "members": [{"member": "n = 1", "note": "[Zn(H₂O)₆]²⁺ + Br⁻ ⇌ [ZnBr(H₂O)₅]⁺ + H₂O.", "ωB97M-V": 6.0, "PBE0-D3(BJ)": 6.5, "r²SCAN-D4": 6.2, "LC-ωPBE-D3(BJ)": 6.5, "CCSD(T)": 6.7}, {"member": "n = 2", "note": "[ZnBr(H₂O)₅]⁺ + Br⁻ ⇌ [ZnBr₂(H₂O)₂] + 3 H₂O. Its record lists a doubt.", "ωB97M-V": 9.1, "PBE0-D3(BJ)": 11.0, "r²SCAN-D4": 8.7, "LC-ωPBE-D3(BJ)": 11.9, "CCSD(T)": 12.7}], "agreement": {"margin": 0.5, "all methods": {"on_each_member's_sign": {"agree": 2, "disagree": 0}, "on_each_pair's_order": {"agree": 1, "disagree": 0}}, "PBE0-D3(BJ) against ωB97M-V": {"on_each_member's_sign": {"agree": 2, "disagree": 0}, "on_each_pair's_order": {"agree": 1, "disagree": 0}, "mean_difference": 1.2, "mean_absolute_difference_as_percent_of_the_mean_size": 15.9, "mean_absolute_difference_in_changes_between_members_as_percent_of_their_mean_size": 45.2}, "r²SCAN-D4 against ωB97M-V": {"on_each_member's_sign": {"agree": 2, "disagree": 0}, "on_each_pair's_order": {"agree": 1, "disagree": 0}, "mean_difference": -0.1, "mean_absolute_difference_as_percent_of_the_mean_size": 4.0, "mean_absolute_difference_in_changes_between_members_as_percent_of_their_mean_size": 19.4}, "LC-ωPBE-D3(BJ) against ωB97M-V": {"on_each_member's_sign": {"agree": 2, "disagree": 0}, "on_each_pair's_order": {"agree": 1, "disagree": 0}, "mean_difference": 1.65, "mean_absolute_difference_as_percent_of_the_mean_size": 21.9, "mean_absolute_difference_in_changes_between_members_as_percent_of_their_mean_size": 74.2}, "CCSD(T) against ωB97M-V": {"on_each_member's_sign": {"agree": 2, "disagree": 0}, "on_each_pair's_order": {"agree": 1, "disagree": 0}, "mean_difference": 2.15, "mean_absolute_difference_as_percent_of_the_mean_size": 28.5, "mean_absolute_difference_in_changes_between_members_as_percent_of_their_mean_size": 93.5}}}, {"quantity": "the product's shortest bond from the centre to that ligand, in Å", "methods_and_checks": ["B3LYP-D4 in C-PCM water, with no outer waters. Each species' form was chosen by ωB97M-V, allowing for outer waters, and so needn't be its lowest without them, or in another method."], "members": [{"member": "n = 1", "note": "In [ZnBr(H₂O)₅]⁺.", "B3LYP-D4": 2.487}, {"member": "n = 2", "note": "In [ZnBr₂(H₂O)₂].", "B3LYP-D4": 2.382}]}]}